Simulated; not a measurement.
{"formula": "Ti3Ir5", "space_group": "Cmmm", "property": "electric field gradients and quadrupole couplings", "method": {"name": "r²SCAN", "program": "dft", "known_error": "These runs use's own PAW data, which differ from the ground state's."}, "notes": ["The gradients are for atoms at rest. Vzz is the tensor's principal value of largest size. A coupling is the size of eQVzz/h, for the isotope's tabulated quadrupole moment Q (Stone, IAEA, INDC(NDS)-0833, 2021). A site's number counts its element's sites in the structure's order.", "Spin–orbit coupling is left out, which can move the gradients at and beside Ir. In our tests it moved some heavy elements' by next to nothing, and Bi's in Bi₂Se₃ by over half."], "caution": "Some of these results are doubtful; see the notes after them.", "structure": {"cell": {"a": 7.204, "b": 8.071, "c": 4.022}, "sites": [["Ti", "2a", 0, 0, 0], ["Ti", "4j", 0, 0.2854, 0.5], ["Ir", "2b", 0.5, 0, 0], ["Ir", "4e", 0.25, 0.25, 0], ["Ir", "4h", 0.2209, 0, 0.5]], "relaxed_in": "r²SCAN", "starting_structure": "a calculated one from the Alexandria database"}, "values": {"sites": {"Ti1": {"Vzz_1e21_V_per_m2": 3.91, "asymmetry": 0.86, "isotope": "49Ti", "quadrupole_coupling_size_MHz": 23.4, "highest_NQR_line_MHz": 4.61}, "Ti2": {"Vzz_1e21_V_per_m2": -0.18, "asymmetry": 0.63, "isotope": "49Ti", "quadrupole_coupling_size_MHz": 1.07, "highest_NQR_line_MHz": 0.22}, "Ir1": {"Vzz_1e21_V_per_m2": 17.2, "asymmetry": 0.58, "Vzz_axis": "along c", "isotope": "191Ir", "quadrupole_coupling_size_MHz": 338, "highest_NQR_line_MHz": 178}, "Ir2": {"Vzz_1e21_V_per_m2": -15.2, "asymmetry": 0.66, "Vzz_axis": "at 18° to its shortest bond (to Ir)", "isotope": "191Ir", "quadrupole_coupling_size_MHz": 300, "highest_NQR_line_MHz": 160}, "Ir3": {"Vzz_1e21_V_per_m2": 8.3, "asymmetry": 0.58, "Vzz_axis": "along a", "isotope": "191Ir", "quadrupole_coupling_size_MHz": 164, "highest_NQR_line_MHz": 86.4}}}, "ground_state": {"method": "r²SCAN", "program": "dft", "energy_above_hull_meV_per_atom": 0, "magnetic_order": "none"}, "notes_on_the_results": {"notes": ["By Löwdin's projections in the DFT code, Ir1's d orbitals hold 7.94 electrons, and dxy + dx²−y² − (dxz + dyz)/2 − dz² is −0.02, with z along the axis of Vzz; Ir2's d orbitals hold 7.99 electrons, and dxy + dx²−y² − (dxz + dyz)/2 − dz² is +0.06, with z along the axis of Vzz; Ir3's d orbitals hold 7.98 electrons, and dxy + dx²−y² − (dxz + dyz)/2 − dz² is −0.02, with z along the axis of Vzz. These counts move charge from anions to cations, so they compare only between sites with like neighbours, and to about 0.03 electron. A positive imbalance makes Vzz more positive, but uneven p orbitals, which aren't counted, often outweigh it.", "The gradient at Ir1, Ir2 and Ir3 is less sure than the known error says.", "At Ti1 and Ti2, a coarser mesh of k-points may change the gradient by up to a quarter, or by 0.04 × 10²¹ V/m² where it is small.", "Where the asymmetry is near 1, Vzz's sign and axis say little."]}, "run_times": {"this_property": ["r²SCAN single point with electric field gradients (8 atoms, 3,380 k-points): 3.2 min on 4 vCPUs (Intel Xeon).", "r²SCAN single point with electric field gradients on a coarser k-mesh as a check (8 atoms, 1,600 k-points): 86 s on 4 vCPUs (Intel Xeon).", "r²SCAN single point (8 atoms, 792 k-points): 17 s on 4 vCPUs (AMD EPYC).", "Together these used 20 vCPU-minutes."]}}